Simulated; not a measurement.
{"series": "On bare CuO(111), one Cu atom takes one acac after another", "what_changes": "their number", "about": "These values are gathered from the members' own records, and the series may have further members that aren't given here. A pair of members is compared in the methods that have both. The methods disagree on it if two put it in opposite orders, each by more than any stated margin, and it's otherwise too close to tell if one is within that margin. Signs are counted likewise. A percentage is null where the mean size is within the margin. Agreement between methods doesn't show that they're right.", "quantities": [{"quantity": "the energy to take up the last ligand from its acid, in eV", "methods_and_checks": ["A model of a step in thermal atomic layer etching. Materials and reagents are varied systematically, so this pair needn't be a known or workable etch. Each value is the energy of its equation's right side less the left, so a large positive one is a very unfavourable step. What isn't in square brackets is a gas. Each gas is the one written molecule, though some would condense or form dimers, as those of Al and Ga do strongly. Plane-wave PAW DFT, with no zero-point terms. Learned potentials proposed the structures, r²SCAN+rVV10 converged them, and any other method is a single point on those. RPBE has no dispersion term, so can put a state that dispersion binds, as it does a large adsorbed molecule, far too high. This sort missed our check against whether acetylacetone etches oxide powders continuously, a little or not at all, which tests only an order. Over 9 cases, the energy of an atom's whole removal from one flat face in r²SCAN+rVV10 put 7 of 20 like pairs (35%) in the measured order, where the mark was 75% and chance gives 50%. So these energies alone don't tell which oxides an acid etches. No other acid was tested. Split afterwards, 4 of 6 pairs of one valence were right, but only 3 of the other 14. The likely reason is that these energies lack the entropy of the gas that is used up, and so favour a metal that takes more ligands. With two or more ligands on the atom, one search alone can miss a far lower form. "], "members": [{"member": "1", "note": "[surface] + Hacac → [Cu with 1 acac, 1 H]. acac is acetylacetonate. RPBE and rev-vdW-DF2 are less sure here. Its own record lists a doubt.", "r²SCAN+rVV10": -2.32, "HSE06-D3(BJ)": -2.34, "rev-vdW-DF2": -1.38, "RPBE": -0.06}, {"member": "2", "note": "[Cu with 1 acac, 1 H] + Hacac → [Cu with 2 acac, 2 H]. With 2 acac, 1 of the surface's own O has changed site. That state's energy includes this, on which the methods can differ much. acac is acetylacetonate. By a learned potential, the surface with 2 acac on its Cu atom and 2 H on its O atoms is metastable by about 0.3 eV. RPBE and rev-vdW-DF2 are less sure here. Its own record lists a doubt.", "r²SCAN+rVV10": -1.38, "HSE06-D3(BJ)": -1.16, "rev-vdW-DF2": -0.8}]}]}